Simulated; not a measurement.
{"formula": "Li2TiIr2ZnGa2", "space_group": "P-4m2", "property": "orbital make-up of the electronic states", "method": {"name": "r²SCAN, with Löwdin's projections of the states", "program": "our DFT code", "known_error": "In our tests on 61 crystals, our DFT code and VASP agreed within 0.05 eV on a centre and 1 point on a share nine times in ten, but another choice of orbitals often changes a share by 10 to 60% of itself, and typically moves a centre by 0.1 eV, or by 0.3 for an early metal's d and 0.7 for a metal's p."}, "notes": ["Our DFT code projects the states on free atoms' orbitals, made orthogonal by Löwdin's method, and our own script averages over energy, so counts and shares are approximate.", "A shell's centre is the mean energy of the middle 80% of its filled states, over all its element's atoms, and its marks are the means around their 10% and 90% points. Its count includes its share of the bonds, so a formally empty shell has one too.", "In our tests against measurement (in arXiv:1505.05245 and arXiv:2007.11150), r²SCAN put the d states of Zn and Cd 1.6 to 3.2 eV too high.", "Energies are from the Fermi level, and states are counted down to −12 eV, or −17 for Ti 3d, Zn 3d, Ga 4s and Ga 4p. A shell may have gaps between its marks, so its centre is a mean and needn't be a level. Weight in a distant band can pull a mark far out, and the centre too.", "Densities of states are of both spins, and are converged to about 5%, except beside narrow peaks and in dips. Those at the Fermi level are averaged over about 0.1 eV, so beside a steep edge they take in its tail.", "The rest of the states lies in shells that aren't named, such as most elements' outer s, or in no orbital, as between the atoms. Most metals' empty p shells aren't projected on, so their neighbours' counts and shares take in part of that weight.", "These states are calculated without spin–orbit coupling, which would split Ir 5d."], "values": {"filled_shells": {"Ti 3d": {"electrons_per_atom": 2.8, "centre_eV": -2.21, "lower_mark_eV": -4.8, "upper_mark_eV": -0.3}, "Ir 5d": {"electrons_per_atom": 8.2, "centre_eV": -3.02, "lower_mark_eV": -4.8, "upper_mark_eV": -1.6}, "Zn 3d": {"electrons_per_atom": 10.0, "centre_eV": -7.46, "lower_mark_eV": -7.7, "upper_mark_eV": -7.0}, "Ga 4s": {"electrons_per_atom": 1.3, "centre_eV": -7.25, "lower_mark_eV": -9.0, "upper_mark_eV": -3.0}, "Ga 4p": {"electrons_per_atom": 2.7, "centre_eV": -3.34, "lower_mark_eV": -6.3, "upper_mark_eV": -0.5}}, "states_at_the_fermi_level_per_eV_per_atom": 0.51, "mean_states_per_eV_per_atom_in_ranges_from_the_fermi_level": {"−1.5 to 0 eV": 0.38, "−0.3 to 0 eV": 0.45, "0 to 0.3 eV": 0.49, "0 to 1.5 eV": 0.33}, "shares_at_the_fermi_level_percent": {"Ti 3d": 32, "Ga 4p": 29, "Ir 5d": 24, "Ga 4s": 2, "the rest": 13}, "states_at_the_fermi_level_per_eV_per_atom_of_its_element": {"Ti 3d": 1.29, "Ir 5d": 0.49, "Zn 3d": 0.019, "Ga 4s": 0.05, "Ga 4p": 0.58}}, "structure": {"cell": {"a": 4.26, "c": 6.075}, "sites": [["Li", "2g", 0, 0.5, 0.2712], ["Ti", "1a", 0, 0, 0], ["Ir", "2g", 0, 0.5, 0.7578], ["Zn", "1c", 0.5, 0.5, 0.5], ["Ga", "1b", 0.5, 0.5, 0], ["Ga", "1d", 0, 0, 0.5]], "relaxed_in": "r²SCAN", "starting_structure": "a calculated one from the Open Quantum Materials Database"}, "ground_state": {"method": "r²SCAN", "program": "our DFT code", "energy_above_hull_meV_per_atom": 4, "magnetic_order": "none"}, "notes_on_the_results": {"notes": ["Within 1.5 eV of the Fermi level the density of states, per eV and atom and averaged over about 0.1 eV, is highest (0.51) at +0.05 eV. Within 1.5 eV of the Fermi level it is lowest (0.062) at the upper end of that range."]}, "run_times": {"this_property": ["Our DFT code, r²SCAN single point with density of states (8 atoms, 384 k-points, 2,816-point k-mesh for the density of states): 25 s on 16 vCPUs (Intel Xeon)."]}}